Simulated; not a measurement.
{"molecule": "AlMe(OiPr)", "what": "The cross section and rate for the ionisation of isopropoxo(methyl)aluminium by electrons, with its polarisability, in the gas", "formula": "C4H10AlO", "ligands": {"Me": "methyl", "OiPr": "isopropoxo"}, "about": "Each species is calculated as one molecule in vacuum, in its lowest form found. Molecules are chosen to fill series, and some have never been made.", "series": ["The ions of MMe(OiPr), in the gas", "The ions of Al(OiPr)X, in the gas", "The ions of AlMeX, in the gas", "The ions of AlMeₙ(OiPr), in the gas", "The ions of AlMe₂₋ₙ(OiPr)ₙ, in the gas"], "method": {"structure": "The lowest form found of the neutral, a doublet, from starts that the learned potential OrbMol-v2 proposed. It was relaxed in ωB97X-D3(BJ), in PySCF.", "cross_section": "The binary-encounter-Bethe (BEB) model of Kim and Rudd (Phys. Rev. A 50, 3954), a formula with no fitted constant, on the binding and kinetic energies of Hartree–Fock orbitals from PySCF 2.15.1. Those are in def2-TZVP. The level with the largest share (97%) of the orbital that ωB97X-D3(BJ)'s ion lacks is moved to ωB97M-V's vertical ionisation energy, as is any that lies above that, and the others keep Hartree–Fock's energies, which are often too deep. The rates depend strongly on those levels, so they're rougher than the peak. It's the total over all the ions that a collision gives, but leaves out excitation followed by autoionisation. Orbitals of like energies are listed together. Atoms beyond Ne have that basis uncontracted, and SBKJC core potentials, after Huo and Kim (Chem. Phys. Lett. 319, 576). Ionisation from those cores is left out.", "on_G₀W₀'s_levels": "The same sum, on ωB97X-D3(BJ)'s orbitals in that basis, with their binding energies from PySCF's G₀W₀ (density-fitted, by analytic continuation), and with no level moved. Each estimates a band of the photoelectron spectrum, without spin–orbit coupling, though beyond about 20 eV a real band often breaks up into satellites. Levels that DFT puts deeper than 40 eV only keep DFT's energies, and are marked so. A level's make-up is Löwdin's, in the free atoms' orbitals. Each spin has levels of its own, which only roughly stand for the ion's multiplets.", "dipole_and_polarisability": "ωB97M-V without its VV10 term, in PySCF, with all electrons in x2c-TZVPPall and diffuse functions. The polarisability is the electronic part alone, from the dipole in small static fields."}, "checks_against_measurements": ["On 13 measured peak cross sections of main-group molecules (etchants, CO2 and halides of Si, Ga, Ge and Sn), BEB on Hartree–Fock's levels is off by a mean of 1.54 Å² (20.6%), and it misses the limits that were set beforehand (20% in values, 50% in their differences, and 85% of those with the right sign). Its mean signed error is -9.8%, and its largest is 3.71 Å². Its differences between related molecules are 38% off, and 10 of the 11 that are clearly not zero have the right sign. On those 13, BEB on G₀W₀'s levels is off by 22.7%, and misses the limits too. On 7 more (alcohols, oxides of nitrogen and C2H2), which are too few to judge, the two are off by 12.5% and 20.6%, or 16.1% and 19.5% with a rough value for SiMe4.", "The rates, and the cross sections away from the peak, aren't checked.", "On 240 measured photoelectron bands up to 20 eV, of 50 small closed-shell molecules with no metal (matched in order), G₀W₀ is off by a mean of 0.24 eV (1.6%) and at most 1.0 eV, which passes the limit of 3% that was set beforehand. On 58 measured first bands of closed shells, many with heavy atoms, G₀W₀ is off by a mean of 0.15 eV (1.3%) and at most 0.5 eV, which passes the limit of 3% that was set beforehand. Radicals' aren't checked.", "On 16 measured polarisabilities (of hydrides, halides, three metallocenes and OsO4), ωB97M-V is off by a mean of 0.31 Å³ (3.6%), which passes the limit of 6% that was set beforehand, as do its trends. It had no case like this one, so this counts as unchecked."], "vertical_ionisation_energy_eV": {"ωB97M-V": 7.09, "PBE0-D3(BJ)": 7.26, "r²SCAN-D4": 7.27, "B2GP-PLYP-D3(BJ)": 7.16, "CCSD(T)": 7.19}, "Hartree–Fock_orbitals_[binding_eV,kinetic_eV,electrons]": [[8.0, 16.8, 1, "moved to the ionisation energy"], [11.4, 28.2, 1], [11.6, 50.5, 2], [11.9, 41.5, 2], [12.6, 26.1, 1], [13.6, 33.7, 2], [14.2, 38.8, 2], [14.4, 32.3, 2], [14.6, 26.1, 6], [16.1, 35.1, 2], [16.5, 32.0, 2], [18.2, 35.0, 2], [21.4, 39.7, 2], [24.8, 32.0, 2], [25.3, 35.1, 2], [28.0, 40.3, 2], [35.7, 68.2, 2], [305.4, 435.9, 8], [558.4, 794.4, 2]], "BEB_cross_section_Å²": {"8 eV": 0.203, "10 eV": 0.636, "12 eV": 1.05, "15 eV": 2.37, "20 eV": 5.8, "30 eV": 10.7, "50 eV": 14.7, "70 eV": 15.5, "100 eV": 15.0, "200 eV": 11.9, "500 eV": 6.92, "1000 eV": 4.18}, "its_peak": {"eV": 72, "Å²": 15.5}, "BEB_rate_coefficient_for_Maxwellian_electrons_m³_per_s": {"kT = 2 eV": {"value": 7.6e-16, "with_the_methods'_highest_and_lowest_ionisation_energies": [6.8e-16, 7.6e-16]}, "kT = 3 eV": {"value": 4.2e-15, "with_the_methods'_highest_and_lowest_ionisation_energies": [4e-15, 4.2e-15]}, "kT = 5 eV": {"value": 2.3e-14, "with_the_methods'_highest_and_lowest_ionisation_energies": [2.2e-14, 2.3e-14]}, "kT = 10 eV": {"value": 1.1e-13, "with_the_methods'_highest_and_lowest_ionisation_energies": [1.1e-13, 1.1e-13]}}, "on_G₀W₀'s_levels": {"G₀W₀_levels_[binding_eV,kinetic_eV,electrons,make-up]": [[7.5, 19.2, 1, "36% Al 3p, 35% Al 3s"], [10.4, 53.5, 2, "62% O 2p, 26% C 2p"], [10.6, 46.7, 1, "48% O 2p, 26% C 2p"], [10.8, 46.2, 1, "44% O 2p, 27% C 2p"], [11.1, 27.8, 1, "59% C 2p"], [11.8, 27.3, 1, "59% C 2p"], [12.8, 33.9, 2, "56% C 2p, 32% H 1s"], [13.1, 38.1, 2, "42% C 2p, 29% O 2p"], [13.6, 32.2, 2, "49% C 2p, 30% H 1s"], [13.9, 26.3, 6, "59% C 2p, 37% H 1s"], [14.8, 33.7, 2, "60% C 2p"], [15.4, 31.7, 2, "61% C 2p, 21% H 1s"], [16.7, 34.5, 2, "44% C 2p, 32% O 2p"], [19.3, 41.1, 2, "27% C 2s, 26% H 1s"], [21.9, 32.8, 2, "52% C 2s, 38% H 1s"], [22.4, 36.0, 2, "48% C 2s, 33% H 1s"], [24.4, 42.0, 2, "51% C 2s, 22% H 1s"], [30.1, 67.9, 2, "62% O 2s"], [279.5, 435.5, 8, "99% C 1s", "DFT's"], [522.2, 793.8, 2, "100% O 1s", "DFT's"]], "BEB_cross_section_Å²": {"8 eV": 0.0788, "10 eV": 0.435, "12 eV": 1.05, "15 eV": 2.83, "20 eV": 6.77, "30 eV": 12.2, "50 eV": 16.5, "70 eV": 17.2, "100 eV": 16.6, "200 eV": 13.0, "500 eV": 7.54, "1000 eV": 4.55}, "its_peak": {"eV": 70, "Å²": 17.2}, "BEB_rate_coefficient_for_Maxwellian_electrons_m³_per_s": {"kT = 2 eV": 6.6e-16, "kT = 3 eV": 4.4e-15, "kT = 5 eV": 2.5e-14, "kT = 10 eV": 1.3e-13}, "agreement": "Its first level, at 7.54 eV, is 6% above ωB97M-V's vertical ionisation energy. Its peak is 11% above that on Hartree–Fock's levels, and its rate at kT = 3 eV is 3% above theirs."}, "in_ωB97M-V": {"dipole_moment_D": 0.58, "mean_polarisability_Å³": 14.4}, "atoms_in_ωB97X-D3(BJ)_Å": "Al 0.000 0.000 0.000; C 0.154 -0.069 -1.957; H -0.466 0.731 -2.397; H 1.186 0.045 -2.321; H -0.243 -1.034 -2.317; C -2.876 -1.540 2.076; C -2.199 -0.189 1.871; C -3.186 0.970 1.970; O -1.582 -0.167 0.595; H -3.361 -1.593 3.064; H -2.141 -2.356 2.006; H -3.642 -1.699 1.300; H -1.428 -0.061 2.656; H -3.679 0.985 2.955; H -2.669 1.931 1.825; H -3.960 0.873 1.192", "run_times": ["ωB97X-D3(BJ) relaxations of a neutral species, with its vibrations, and its single points in four functionals and with spin–orbit coupling, and its ions at that structure, its Hartree–Fock orbitals and its dipole in small fields, in PySCF (16 atoms): 626 s on 8 vCPUs (Intel Xeon).", "ωB97X-D3(BJ) single points of a neutral and its cation, with the neutral's Hartree–Fock orbitals and G0W0 levels, in PySCF (16 atoms): 148 s on 4 vCPUs (Intel Xeon)."]}